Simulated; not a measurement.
{"material": "amorphous Hf₇₈La₁₄Si₈ oxide", "nominal_atomic_percent": {"Hf": 26.62, "La": 4.78, "O": 65.87, "Si": 2.73}, "how_its_cells_were_made": "The learned potential PET-MAD-S 1.6 cooled 6 melts of about 99 atoms (starting temperature 4400 to 4500 K) at 97 to 99 K/ps, with its pressure corrected to DFT's, to 45% of their starting temperature, and then to 300 K in a few ps. VASP, in r²SCAN+rVV10 without spin, then relaxed each glass's atoms and volume at 0 K. Springs kept the hot anions from pairing. So fast a quench leaves more disorder than a real glass has, and the composition may really crystallise or unmix.", "cell": "Number 3 of 6. One cell's values scatter about the glass's.", "atoms_in_the_cell": {"Hf": 26, "La": 4, "O": 64, "Si": 3}, "structure": {"method": "A learned potential's quench, last relaxed in r²SCAN+rVV10 by our DFT code.", "cubic_cell_side_angstrom": 10.811, "positions_angstrom": {"Hf": [[7.16, 7.9, 10.78], [2.82, 1.41, 10.08], [10.45, 1.96, 8.91], [2.56, 5.1, 4.79], [2.11, 8.09, 4.07], [10.07, 9.19, 9.95], [4.56, 2.83, 2.38], [1.45, 4.13, 0.61], [5.43, 1.55, 7.95], [2.01, 7.27, 9.83], [8.71, 0.09, 6.92], [4.28, 0.24, 5.14], [5.8, 3.76, 5.68], [9.85, 4.05, 6.29], [8.49, 3.97, 0.46], [4.5, 10.37, 1.96], [4.53, 9.55, 9.19], [7.56, 9.42, 3.64], [6.5, 6.19, 2.41], [10.11, 5.82, 9.11], [9.91, 7.86, 6.11], [2.25, 2.94, 7.21], [8.29, 3.4, 3.73], [6.55, 4.74, 9.14], [9.82, 1.22, 1.89], [1.33, 9.79, 1.58]], "La": [[7.13, 0.83, 0.02], [1.37, 2.05, 3.94], [10.12, 6.53, 2.68], [1.7, 9.87, 7.25]], "O": [[0.36, 3.65, 7.9], [8.36, 10.63, 2.31], [1.14, 2.67, 10.19], [3.67, 2.61, 8.57], [9.99, 10.72, 8.65], [2.61, 10.13, 9.59], [9.68, 2.01, 3.91], [8.21, 9.57, 10.53], [9.75, 4.77, 4.39], [2.82, 6.0, 0.63], [6.21, 8.31, 8.89], [7.78, 7.74, 1.9], [5.47, 1.29, 1.55], [8.77, 4.34, 9.14], [6.09, 3.46, 7.68], [3.75, 6.89, 4.86], [0.44, 3.04, 1.93], [8.16, 2.51, 1.87], [10.68, 10.66, 0.44], [1.27, 5.48, 9.5], [8.88, 7.9, 4.43], [5.97, 5.61, 4.66], [4.83, 0.76, 9.75], [1.48, 1.25, 8.3], [1.03, 7.57, 5.72], [10.36, 9.8, 6.25], [9.53, 1.96, 7.0], [5.56, 10.22, 3.73], [8.25, 8.55, 7.28], [6.13, 3.18, 3.72], [10.28, 5.1, 0.47], [5.05, 4.81, 1.73], [5.36, 1.78, 5.91], [4.49, 10.51, 7.34], [7.27, 5.75, 0.1], [9.38, 2.08, 10.65], [5.83, 7.91, 6.26], [5.29, 7.08, 0.93], [0.5, 8.56, 3.01], [3.45, 7.91, 8.69], [5.99, 7.79, 3.65], [3.23, 3.02, 0.76], [2.57, 1.42, 5.96], [3.69, 1.17, 3.44], [9.04, 7.33, 9.9], [3.08, 8.95, 2.44], [0.56, 0.3, 2.84], [6.8, 3.17, 10.38], [9.83, 5.94, 7.06], [1.14, 3.92, 5.58], [7.79, 10.51, 5.24], [2.82, 0.34, 1.07], [5.51, 9.53, 0.36], [7.19, 0.65, 8.23], [3.1, 3.79, 3.51], [3.77, 4.22, 6.23], [7.86, 3.66, 5.73], [0.78, 8.2, 0.34], [1.57, 6.15, 3.4], [0.44, 7.97, 8.59], [8.12, 5.0, 2.39], [4.75, 5.3, 9.82], [2.86, 9.63, 5.18], [7.04, 6.13, 7.73]], "Si": [[4.43, 5.74, 0.51], [5.35, 7.09, 4.96], [6.87, 7.71, 7.52]]}}, "density": {"method": "The volume that VASP's r²SCAN+rVV10 gave after the learned potential's quench.", "known_error": "It was 4% from the measured density (root mean square) in 45 oxide glasses and dense films.", "g_per_cm3": 8.29}, "thermal_conductivity": {"method": "Calculated by the harmonic theory of Allen and Feldman, in r²SCAN+rVV10 without spin, by our plane-wave PAW DFT code. That relaxed the cell's atoms again at its volume, to 0.003 eV/Å, and found its force constants by perturbation theory, at 500 eV and Γ. They were interpolated to 4×4×4 wavevectors, with the long-ranged forces of the Born charges. A mode's diffusivity sums its couplings to the others by the heat flux, and we gave that sum's delta function a Gaussian's standard deviation of 1.2 meV, which is four spacings of the lower half of the modes. The modes have Bose–Einstein statistics, and the structure is frozen at every temperature. Anharmonicity, the long free paths of sound waves, any electrons' heat and a film's interfaces are left out.", "known_error": "It usually reads low, and it failed its check on films. For about 55 bulk oxide glasses at room temperature, it gave a median 0.8 of the measured value, and 0.65 to 1.1 for eight in ten. About a quarter of those were measured as diffusivities, which we multiplied by our own heat capacities. For 19 oxide and nitride films the median was 0.8 too, but that range was 0.5 to 1.6, and it predicted the changes between one laboratory's films no better than assuming none. In–Zn and In–Ga–Zn oxides read 0.45 to 0.75, and no oxide of Hf or Zr could be checked. Other temperatures are nearly unchecked, and the cold values can be much lower still, as Si₃N₄'s was at 100 K.", "at_300_k_w_per_m_k": 0.75, "along_x_y_and_z_at_300_k_w_per_m_k": [0.753, 0.747, 0.751], "by_temperature_w_per_m_k": {"100 K": 0.376, "150 K": 0.514, "200 K": 0.619, "250 K": 0.695, "300 K": 0.75, "400 K": 0.819, "500 K": 0.858, "600 K": 0.881}}, "dielectric_response": {"method": "Perturbation theory in r²SCAN+rVV10 by our DFT code, on a shifted 2×2×2 mesh, with the ions' part from the harmonic modes at Γ. One soft mode can dominate that part in a cell.", "known_error": "These weren't themselves checked against measurements. In 356 oxide cells both constants were a median 2% above those of a method in VASP, whose static constant erred by about 25% against measured oxides. That one was 1.6 to 1.8 times too high for five of nine films with much La or Zr, and only 0.4 to 0.6 of the four highest measured constants, those of Nb₂O₅, SrTa₂O₆, LaLuO₃ and a bismuth borate.", "electronic_dielectric_constant": 4.08, "static_dielectric_constant": 17.7, "mean_born_charges_e": {"Hf": 4.9, "La": 4.22, "O": -2.42, "Si": 3.53}}, "run_times": ["r²SCAN+rVV10 relaxation, perturbation theory with a field and Allen–Feldman sums in our DFT code (97 atoms): 793 s on 16 vCPUs (AMD EPYC)."]}